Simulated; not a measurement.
{"formula": "RbCaRhCl6", "space_group": "P312", "property": "refractive index and optical absorption", "method": {"name": "r²SCAN+rVV10 by independent particles, moved to HSE06's gap, without excitons, local fields, phonons or spin–orbit coupling", "program": "dft", "known_error": "In our tests on 54 crystals with direct gaps over 1.2 eV, it missed the refractive index measured below the gap by 3% on average, while Abbe numbers were about a quarter too high, and absorption near the edge was often only half the measured."}, "notes": ["If this gap lies between the filled and the empty d levels of Rh, excitations within that shell can absorb light far below it.", "The onsets share the error of HSE06's gap. In our tests on 13 compounds of Ru, Rh or Os without moments, to which it gave under 2.3 eV, HSE06's gap was always wider than the measured one, by 0.35 eV on average.", "The remaining notes are on the crystal's structure and ground state.", "In our tests on compounds of Rh, Ir, Pd, Pt or Au with oxygen or a halogen, the gap in r²SCAN+rVV10 was typically 30 to 50% narrower than HSE06's, which may itself be too wide."], "caution": "Some of these results are doubtful; see the notes after them.", "values": {"refractive_index_at_long_wavelengths": 1.75, "electronic_permittivity": 3.05, "refractive_index_at_589_nm": 1.79, "refractive_index_at_589_nm_by_polarisation": {"across c": 1.79, "along c": 1.78}, "birefringence_at_long_wavelengths": 0.013, "birefringence_at_589_nm": 0.017, "abbe_number": 24, "onset_of_direct_absorption_at_1_per_μm_eV": 3.73, "onset_above_band_gap_eV": 0.06, "onset_of_direct_absorption_at_10_per_μm_eV": 3.83, "direct_absorption_at_589_nm_per_μm": 0, "efficiency_of_an_ideal_solar_cell_0.5_μm_thick_by_direct_absorption_percent": 0.5}, "structure": {"cell": {"a": 6.596, "c": 7.115}, "sites": [["Rb", "1a", 0, 0, 0], ["Ca", "1d", "1/3", "2/3", 0.5], ["Rh", "1f", "2/3", "1/3", 0.5], ["Cl", "6l", 0.3824, 0.0414, 0.6961]], "relaxed_in": "r²SCAN+rVV10", "starting_structure": "a calculated one from the Alexandria database"}, "ground_state": {"method": "r²SCAN+rVV10", "program": "dft", "energy_above_hull_meV_per_atom": 57, "magnetic_order": "none"}, "notes_on_the_results": {"notes": ["Every transition is moved up by 1.39 eV, which makes the least direct gap 3.69 eV, as in HSE06. The band gap in HSE06 is 3.67 eV, and without phonons nothing is absorbed between the two.", "The transition across r²SCAN+rVV10's least direct gap, at L, is forbidden or nearly so: its Kane energy 2|p|²/m is under 0.01 eV. The first transition at that point whose mean Kane energy is 1 eV or more lies 2.94 eV higher.", "The polarisations' onsets lie close together: their spread, from where one reaches 1 per μm to where all do, is 0.02 eV.", "Up to 11 eV, the mean ε₂, smoothed by 0.1 eV, has peaks of 0.62 at 3.9 eV, 4.3 at 5.5 eV, 8.3 at 6.8 eV and 0.67 at 7.4 eV.", "Spin–orbit coupling, which is left out, narrows the band gap by 0.06 eV, and may move the onsets by as much."]}, "run_times": {"this_property": ["HSE06 single point with band energies (9 atoms, 4×4×4 k-mesh, bands at 3 k-points): 53 s on 16 vCPUs (Intel Xeon).", "r²SCAN+rVV10 single point with independent-particle optics (9 atoms, 81 k-points, 97 bands, k·p interpolation between the k-points): 54 s on 4 vCPUs (Intel Xeon).", "r²SCAN+rVV10 single point with independent-particle optics (9 atoms, 81 k-points, 1 k-point for the optics, 28 empty bands): 39 s on 4 vCPUs (Intel Xeon).", "Together these used 20 vCPU-minutes."]}}